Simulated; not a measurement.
{"material": "amorphous Hf₅₇La₄₃ oxynitride with 28% N", "nominal_atomic_percent": {"Hf": 22.22, "La": 16.76, "N": 17.09, "O": 43.94}, "how_its_cells_were_made": "The learned potential PET-MAD-S 1.6 cooled 6 melts of about 100 atoms (starting temperature 4300 to 4500 K) at 95 to 99 K/ps, with its pressure corrected to DFT's, to 45% of their starting temperature, and then to 300 K in a few ps. VASP, in r²SCAN+rVV10 without spin, then relaxed each glass's atoms and volume at 0 K. Springs kept the hot anions from pairing. So fast a quench leaves more disorder than a real glass has, and the composition may really crystallise or unmix.", "cell": "Number 4 of 6. One cell's values scatter about the glass's.", "atoms_in_the_cell": {"Hf": 22, "La": 17, "N": 17, "O": 44}, "structure": {"method": "A learned potential's quench, last relaxed in r²SCAN+rVV10 by our DFT code.", "cubic_cell_side_angstrom": 11.523, "positions_angstrom": {"Hf": [[5.47, 1.94, 1.79], [2.67, 10.57, 0.35], [0.02, 9.71, 7.29], [8.12, 2.79, 5.04], [6.01, 9.06, 7.66], [3.04, 11.34, 8.25], [8.9, 9.56, 10.57], [11.16, 2.15, 7.85], [2.22, 2.31, 5.43], [2.95, 2.56, 10.29], [6.5, 10.85, 4.28], [8.25, 2.08, 10.33], [2.85, 3.68, 1.68], [0.24, 8.22, 10.45], [1.25, 1.15, 2.2], [0.2, 9.69, 1.77], [2.66, 7.74, 7.34], [8.77, 7.58, 8.16], [0.84, 7.77, 4.66], [0.21, 0.17, 10.09], [5.01, 7.91, 5.05], [8.53, 4.38, 7.85]], "La": [[0.36, 5.39, 7.29], [11.06, 4.0, 11.25], [9.5, 7.07, 1.13], [2.71, 6.57, 0.07], [5.99, 4.58, 11.05], [8.71, 0.78, 1.84], [5.42, 1.55, 6.83], [10.51, 0.11, 4.79], [3.05, 5.24, 4.45], [10.79, 4.17, 3.48], [5.84, 11.48, 10.31], [5.88, 8.55, 1.4], [8.76, 8.2, 4.6], [5.04, 5.11, 7.43], [8.65, 11.38, 7.64], [2.9, 10.57, 4.67], [6.9, 5.02, 3.05]], "N": [[1.65, 8.78, 0.47], [7.69, 9.33, 8.83], [4.92, 3.91, 1.74], [4.92, 10.66, 8.03], [8.63, 4.64, 4.51], [6.67, 9.13, 5.74], [4.69, 7.6, 7.15], [8.01, 3.98, 9.75], [2.42, 3.07, 3.57], [3.3, 1.64, 0.78], [1.24, 1.89, 9.31], [10.42, 9.16, 0.42], [6.57, 2.08, 0.14], [10.91, 9.85, 9.28], [11.19, 0.18, 7.09], [0.75, 0.09, 0.45], [2.86, 7.94, 4.96]], "O": [[6.86, 2.56, 3.38], [2.13, 4.19, 11.26], [9.98, 1.2, 9.33], [4.32, 4.08, 9.56], [7.46, 0.67, 5.67], [4.13, 1.33, 9.2], [0.61, 5.77, 4.77], [4.57, 10.02, 0.08], [1.77, 7.5, 9.2], [8.54, 10.33, 3.82], [0.08, 6.39, 11.34], [2.26, 10.72, 2.4], [10.63, 3.99, 8.7], [9.71, 7.48, 9.85], [2.12, 9.77, 7.27], [2.96, 0.78, 6.52], [9.57, 2.23, 0.31], [5.34, 6.03, 4.64], [3.88, 3.37, 6.07], [10.98, 11.47, 2.55], [7.16, 1.16, 8.75], [2.48, 5.63, 2.18], [9.33, 2.59, 6.84], [7.59, 7.32, 2.81], [0.55, 2.94, 1.65], [5.07, 9.35, 3.61], [6.86, 3.59, 6.73], [1.27, 0.83, 4.32], [9.65, 2.07, 3.88], [2.68, 5.74, 6.99], [0.67, 3.16, 6.33], [11.05, 8.07, 3.02], [0.39, 9.72, 5.04], [9.64, 8.98, 6.77], [9.65, 6.03, 7.16], [8.22, 11.34, 11.09], [7.75, 8.41, 0.16], [6.44, 0.01, 2.33], [2.1, 10.71, 9.9], [7.24, 6.24, 8.07], [5.04, 6.68, 0.36], [4.88, 0.38, 4.79], [9.68, 4.87, 1.58], [0.59, 7.69, 6.67]]}}, "density": {"method": "The volume that VASP's r²SCAN+rVV10 gave after the learned potential's quench.", "known_error": "It was 4% from the measured density (root mean square) in 45 oxide glasses and dense films.", "g_per_cm3": 7.85}, "thermal_conductivity": {"method": "Calculated by the harmonic theory of Allen and Feldman, in r²SCAN+rVV10 without spin, by our plane-wave PAW DFT code. That relaxed the cell's atoms again at its volume, to 0.003 eV/Å, and found its force constants by perturbation theory, at 500 eV and Γ. They were interpolated to 4×4×4 wavevectors, with the long-ranged forces of the Born charges. A mode's diffusivity sums its couplings to the others by the heat flux, and we gave that sum's delta function a Gaussian's standard deviation of 0.92 meV, which is four spacings of the lower half of the modes. The modes have Bose–Einstein statistics, and the structure is frozen at every temperature. Anharmonicity, the long free paths of sound waves, any electrons' heat and a film's interfaces are left out.", "known_error": "It usually reads low, and it failed its check on films. For about 55 bulk oxide glasses at room temperature, it gave a median 0.8 of the measured value, and 0.65 to 1.1 for eight in ten. About a quarter of those were measured as diffusivities, which we multiplied by our own heat capacities. For 19 oxide and nitride films the median was 0.8 too, but that range was 0.5 to 1.6, and it predicted the changes between one laboratory's films no better than assuming none. In–Zn and In–Ga–Zn oxides read 0.45 to 0.75, and no oxide of Hf or Zr could be checked. Other temperatures are nearly unchecked, and the cold values can be much lower still, as Si₃N₄'s was at 100 K.", "cautions": ["Some of these results are doubtful; see the notes after them."], "at_300_k_w_per_m_k": 0.735, "along_x_y_and_z_at_300_k_w_per_m_k": [0.722, 0.77, 0.713], "by_temperature_w_per_m_k": {"100 K": 0.403, "150 K": 0.533, "200 K": 0.626, "250 K": 0.69, "300 K": 0.735, "400 K": 0.789, "500 K": 0.818, "600 K": 0.836}, "notes_on_the_results": {"cautions": ["In this cell, the Bragg reflections are near or over our limit for a glass, so there may be some crystalline order."]}}, "dielectric_response": {"method": "Perturbation theory in r²SCAN+rVV10 by our DFT code, on a shifted 2×2×2 mesh, with the ions' part from the harmonic modes at Γ. One soft mode can dominate that part in a cell.", "known_error": "These weren't themselves checked against measurements. In 356 oxide cells both constants were a median 2% above those of a method in VASP, whose static constant erred by about 25% against measured oxides. That one was 1.6 to 1.8 times too high for five of nine films with much La or Zr, and only 0.4 to 0.6 of the four highest measured constants, those of Nb₂O₅, SrTa₂O₆, LaLuO₃ and a bismuth borate.", "electronic_dielectric_constant": 4.98, "static_dielectric_constant": 24.1, "mean_born_charges_e": {"Hf": 4.6, "La": 4.21, "N": -3.17, "O": -2.7}}, "run_times": ["r²SCAN+rVV10 relaxation, perturbation theory with a field and Allen–Feldman sums in our DFT code (100 atoms): 883 s on 16 vCPUs (AMD EPYC)."]}